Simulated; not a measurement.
{"formula": "Sb2TeSe2", "space_group": "R3m", "property": "one free layer's structure and bands, and the energy to peel it off the crystal", "method": {"name": "r²SCAN+rVV10", "program": "dft", "known_error": "In our tests its exfoliation energies lay within the wide scatter of measurements for three crystals and 35% under the one measurement for a fourth, the gaps of 11 monolayers were on average a fifth narrower than tunnelling spectra give on a substrate (which itself narrows them), and the ionisation energies of three dichalcogenides were within 0.15 eV of the usual values on a substrate, so that with the narrow gaps their affinities came out 0.4 to 0.6 eV too large, while wide-gap BN's ionisation energy was 1.5 eV too small."}, "notes": ["A layer's two faces differ, and the crystal's layers all point one way, so the free layer's energy includes that of the field across it, which the crystal lacks.", "Here k is in the reciprocal vectors of the layer's cell.", "The layer is polar, so its ionisation energies and affinities are for its lower face and then its upper one, by the heights in its structure.", "The layer's values leave out spin–orbit coupling, which can narrow a gap by several tenths of an eV, and move its edges, where they have Sb or Te states.", "The shortest contact between the crystal's layers is Te–Se.", "The layer was relaxed with about 14 Å of vacuum between its images, keeping its symmetry, and wasn't tested for distortions or unstable vibrations. Its cell is converged to about 0.3% by its stress, with any steps made between relaxations in fixed cells.", "The space group and the ground state are the bulk crystal's, as are the sizes of the errors in the later notes, though their warnings about the method hold for the layer too.", "The remaining notes are on the crystal's structure and ground state.", "The ground state's two gaps alone don't show whether spin–orbit coupling has inverted the bands.", "Without spin–orbit coupling, a narrow gap in r²SCAN+rVV10 of a compound of Sb, Te, Hg or Tl can be too wide as well as too narrow.", "With spin–orbit coupling a gap in r²SCAN+rVV10 is usually too narrow, unless the bands are inverted, so it needn't be nearer the real one than the gap without."], "caution": "Some of these results are doubtful; see the notes after them.", "structure": {"free_layer": {"layer_group_in_its_standard_setting": "p3m1", "cell": {"a": 4.1, "b": 4.1, "gamma": 120.0}, "columns": ["element", "x", "y", "height_Å"], "atoms": [["Sb", 0.3333, 0.6667, -1.984], ["Sb", 0.0, 0.0, 1.703], ["Te", 0.3333, 0.6667, 3.478], ["Se", 0.0, 0.0, -3.478], ["Se", 0.6667, 0.3333, -0.134]], "relaxed_in": "r²SCAN+rVV10"}, "bulk_crystal": {"cell": {"a": 4.116, "c": 29.681}, "sites": [["Sb", "3a", 0, 0, 0], ["Sb", "3a", 0, 0, 0.2097], ["Te", "3a", 0, 0, 0.3928], ["Se", "3a", 0, 0, 0.6041], ["Se", "3a", 0, 0, 0.8258]], "relaxed_in": "r²SCAN+rVV10", "starting_structure": "a calculated one from the Materials Project"}}, "values": {"exfoliation_energy_meV_per_Å2": 20.6, "exfoliation_energy_meV_per_atom": 60, "layer_band_gap_eV": 0.93, "layer_gap_is_direct": false, "layer_least_direct_gap_eV": 1.09, "layer_valence_top_at": "a point near k = (0.21, 0.06)", "layer_conduction_bottom_at": "Γ", "layer_ionisation_energy_eV": [5.64, 5.09], "layer_electron_affinity_eV": [4.71, 4.17], "layer_step_in_vacuum_level_eV": 0.55, "layer_magnetic_order": "none", "layer_thickness_between_outermost_nuclei_Å": 6.96, "layer_strain_when_freed_percent": -0.4, "layer_spacing_in_the_crystal_Å": 9.89, "shortest_contact_between_layers_Å": 3.79}, "ground_state": {"method": "r²SCAN+rVV10", "program": "dft", "energy_above_hull_meV_per_atom": 9, "magnetic_order": "none"}, "notes_on_the_results": {"notes": ["Where the edges lie is less sure than the gap, since other valleys may come close.", "The layer's gap in HSE06 isn't given, since that is set up only for a layer with a gap of its own whose two faces' vacuum levels differ by under 0.5 eV.", "In the DFT code's r²SCAN+rVV10, with no dipole correction, the layer's gap is 0.70 eV with spin–orbit coupling and 0.93 eV without.", "The gap with spin–orbit coupling isn't given as a value, since its run lacks a dipole correction, and the field of so polar a layer's images can change its gap.", "The remaining notes are on the crystal's structure and ground state.", "Learned potentials relaxed some other structures of this formula and put them higher, and DFT didn't calculate them, so one may still be lower."]}, "run_times": {"this_property": ["r²SCAN+rVV10 single point, 8 runs (5 atoms): from 13 s (36 k-points, cell with vacuum) to 45 s (256 k-points) on 4 vCPUs, summing to 2.8 min.", "r²SCAN+rVV10 relaxation in a fixed cell, 3 runs (5 atoms, 64 k-points, cell with vacuum): from 46 s (4 steps) to 60 s (3 steps) on 4 vCPUs (Intel Xeon), summing to 2.7 min.", "r²SCAN+rVV10 single point with band energies, 8 runs (5 atoms, 64 k-points, cell with vacuum): from 23 s to 40 s (both of those: bands at 72 k-points) on 4 vCPUs, summing to 3.8 min.", "r²SCAN+rVV10+SOC single point with band energies, 2 runs (5 atoms, 36 k-points, cell with vacuum): 33 s (bands at 11 k-points) and 42 s (with a search for the band edges) on 16 vCPUs (AMD EPYC).", "Together these used 57 vCPU-minutes."]}}